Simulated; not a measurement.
{"formula": "NaSr3NbO6", "space_group": "R-3c", "property": "electric field gradients and quadrupole couplings", "method": {"name": "r²SCAN", "program": "dft", "known_error": "In our tests on 74 crystals, 83 quadrupole couplings of various elements lay typically 10% from the measured ones, and within 25% four times in five, though small ones can be far off."}, "notes": ["The gradients are for atoms at rest. Vzz is the tensor's principal value of largest size. A coupling is the size of eQVzz/h, for the isotope's tabulated quadrupole moment Q (Stone, IAEA, INDC(NDS)-0833, 2021).", "The remaining notes are on the crystal's structure and ground state.", "In a wide-gap oxide of Ti, V, Nb, Ta, Mo or W, the gap in r²SCAN is typically 0 to 15% below the measured edge of absorption, by our tests."], "caution": "Some of these results are doubtful; see the notes after them.", "structure": {"cell": {"a": 9.781, "c": 11.579}, "sites": [["Na", "6a", 0, 0, 0.25], ["Sr", "18e", 0.3522, 0, 0.25], ["Nb", "6b", 0, 0, 0], ["O", "36f", 0.0256, 0.1792, 0.4004]], "relaxed_in": "r²SCAN", "starting_structure": "a calculated one from the Materials Project"}, "values": {"sites": {"Na": {"Vzz_1e21_V_per_m2": -1.52, "asymmetry": 0.0, "Vzz_axis": "along c", "isotope": "23Na", "quadrupole_coupling_size_MHz": 3.83, "highest_NQR_line_MHz": 1.92}, "Sr": {"Vzz_1e21_V_per_m2": -5.55, "asymmetry": 0.05, "isotope": "87Sr", "quadrupole_coupling_size_MHz": 40.9, "highest_NQR_line_MHz": 6.82}, "Nb": {"Vzz_1e21_V_per_m2": 0.78, "asymmetry": 0.0, "isotope": "93Nb", "quadrupole_coupling_size_MHz": 6.07, "highest_NQR_line_MHz": 1.01}, "O": {"Vzz_1e21_V_per_m2": -0.74, "asymmetry": 0.81, "isotope": "17O", "quadrupole_coupling_size_MHz": 0.458, "highest_NQR_line_MHz": 0.125}}}, "ground_state": {"method": "r²SCAN", "program": "dft", "energy_above_hull_meV_per_atom": 0, "magnetic_order": "none"}, "notes_on_the_results": {"notes": ["Where the asymmetry is near 1, Vzz's sign and axis say little."]}, "run_times": {"this_property": ["r²SCAN single point with electric field gradients (22 atoms, 128 k-points): 11 s on 4 vCPUs (AMD EPYC)."]}}